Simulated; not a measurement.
{"material": "amorphous SiO₂/largely crystalline HfO₂ with an oxide layer of 75% Mo and 25% Te", "family": "dipole layers between amorphous silica and largely crystalline hafnia", "design": {"dopant": "Te", "codopant": "Mo", "share": 75}, "added_cations_1e14_per_cm2": {"Mo": 5.44, "Te": 1.81}, "method": "Learned potentials made this structure. NEP89 quenched the two films, and PET-MAD relaxed them, and then, with every mass set to 25 u, melted the middle of the stack at 5000 K, held it at 3200 K for 4.5 ps, cooled it to 1400 K in 9 ps and then to 100 K, and relaxed it. r²SCAN at 500 eV (PAW, Γ point, dipole correction) then relaxed it for up to 12 steps, towards 0.12 eV/Å. Atoms tagged 0 stayed where the potentials put them, and those tagged 2 moved as one body. The undoped stacks' and crystalline oxides' values were calculated beforehand in the DFT code, with the same PAW files. A threshold shift is the vacuum step of a blank, which is the same stack with a layer of HfO₂, less this stack's.", "check_against_measurements": "This method missed its check: for six elements, differences between mean shifts were 0.32 V off, where 0.25 was allowed and predicting no change gives 0.44. That supports a large change's direction, and not its size. The other quantities are unchecked. No measured shift was compared for Mo. No measured shift was compared for Te.", "limits": "There is no silicon channel, gate metal or fixed charge, and the layer was put at the interface by hand. The potentials have no explicit long-range electrostatics. PET-MAD's energies favour large dipoles more than r²SCAN's do, so it probably exaggerates differences between layers. The slab's free faces can set its gap. The melt's height is fixed by an assumed volume for each oxide, which the added thickness mostly repeats.", "note": "This is one small glass. Its step scatters from glass to glass by 0.6 to 1.2 V, depending on the layer, so only the mean of many is a prediction. A state's shares are as the DFT code divides it among the atoms, and another division would give other shares.", "zero_of_the_shifts": "The blank only adds HfO₂ to HfO₂, which should shift nothing, yet its vacuum step lies 0.26 ± 0.05 V from that of the stack with no layer, for an unknown cause. So the zero of these shifts is unsure by about that much, and those from the blank were mostly more negative than the measured ones.", "threshold_shift_of_all_cells_V": {"mean": -0.479, "standard_error": 0.072, "cells": 123, "mean_from_the_stack_with_no_layer": -0.195}, "r2SCAN": {"vacuum_step_hafnia_less_silica_eV": -0.966, "slab_gap_eV": 2.594, "highest_filled_state_shares": {"O": 0.71, "Si": 0.0, "Hf": 0.02, "Mo": 0.02, "Te": 0.24}, "lowest_empty_state_shares": {"O": 0.4, "Si": 0.0, "Hf": 0.01, "Mo": 0.56, "Te": 0.02}, "threshold_shift_V": -0.619, "largest_force_left_eV_per_angstrom": 0.08, "dopants": {"Mo": {"effective_coordination_number": 4.01, "oxygen_bond_angstrom": 1.786, "share_of_its_oxygens_on_Si": 0.16, "share_of_its_oxygens_on_Hf": 0.4}, "Te": {"effective_coordination_number": 3.52, "oxygen_bond_angstrom": 1.955, "share_of_its_oxygens_on_Si": 0.0, "share_of_its_oxygens_on_Hf": 0.67}}, "Si_O_Si_bridges": 46, "oxygens_on_one_Si": 4, "O_O_bonds": 0}, "structure_from_the_learned_potentials": {"cell_angstrom": [10.5, 10.5, 31.0], "elements": "O O Si O O O O Si O O O Si O O O Si O Si Si O O O O O O O Si O Si Si O O O Si O O Si O Si O Si O O O O Si O O Si O Si O O O O Si O O Si O O Si Si O O Si Si O Si Si O O O Hf O Hf O Hf Hf Hf Hf Hf O O O O O Hf O O O O O O O Hf O Hf O Hf O Hf O O Hf O Hf O Hf O O O Hf O O O O Hf O O O O O Hf O Hf Hf O O O Hf O Hf O O O O Hf O Hf O O O O Mo O Te O O O O O O O Mo Mo O O O O Te O O Mo O O O O O O O Mo O Mo", "tags": "011101100111100111110100110110010101000001100110000011000111101100001101111222121222221211121211222122211122121111222122121211211211111122222121111111111111111111111111111111", "positions_angstrom": [[8.967, 6.445, 8.435], [10.039, 10.277, 12.846], [2.27, 2.858, 11.888], [5.011, 6.811, 9.968], [9.405, 0.626, 8.321], [8.506, 6.286, 12.671], [9.286, 4.859, 10.584], [9.169, 3.607, 6.566], [5.308, 5.463, 5.607], [5.662, 2.4, 13.48], [7.828, 8.909, 12.794], [7.548, 7.467, 12.129], [3.679, 7.981, 11.994], [7.286, 8.563, 8.199], [1.901, 3.538, 7.848], [0.819, 0.334, 12.046], [8.443, 10.462, 10.72], [2.05, 4.368, 9.229], [9.672, 10.302, 9.666], [2.886, 9.495, 9.977], [4.008, 9.13, 7.688], [3.652, 4.682, 9.351], [6.119, 5.39, 8.04], [0.86, 5.498, 9.108], [4.7, 10.366, 11.658], [7.808, 1.129, 12.928], [3.455, 10.267, 8.683], [7.655, 3.741, 12.298], [3.35, 9.464, 11.53], [6.698, 5.622, 6.488], [3.082, 10.198, 5.526], [0.5, 0.286, 10.445], [2.336, 0.606, 7.859], [8.498, 10.307, 12.343], [7.866, 4.524, 6.141], [1.143, 1.853, 12.438], [9.377, 0.523, 6.694], [7.292, 7.122, 6.132], [1.704, 3.716, 6.245], [3.676, 7.601, 5.392], [1.979, 0.696, 6.265], [2.11, 9.952, 12.422], [6.039, 7.0, 12.409], [3.804, 6.419, 7.572], [4.608, 0.813, 9.206], [3.031, 5.306, 13.282], [6.199, 1.995, 10.971], [8.884, 2.026, 6.242], [8.414, 7.812, 9.109], [9.402, 3.874, 8.151], [4.685, 5.792, 8.763], [0.396, 0.261, 6.117], [1.647, 3.644, 10.618], [2.623, 3.75, 13.198], [2.661, 4.949, 5.682], [9.754, 5.168, 9.056], [0.123, 4.007, 5.884], [10.042, 4.377, 13.197], [6.873, 2.341, 12.408], [3.912, 5.488, 11.949], [7.754, 7.534, 10.536], [7.172, 8.71, 6.565], [8.87, 4.788, 12.138], [3.57, 2.131, 11.291], [8.358, 9.813, 6.196], [4.127, 9.036, 6.071], [3.829, 6.07, 5.989], [2.122, 2.226, 5.689], [4.701, 6.83, 11.55], [4.797, 1.236, 10.765], [5.762, 9.239, 5.899], [9.742, 8.732, 9.272], [9.081, 4.679, 19.993], [7.358, 3.25, 20.333], [7.445, 7.303, 15.465], [3.825, 9.376, 24.073], [0.324, 5.495, 25.553], [2.072, 1.539, 25.176], [5.413, 4.535, 17.81], [7.321, 4.132, 24.083], [5.578, 5.845, 21.52], [2.074, 6.792, 25.181], [9.063, 5.542, 23.601], [7.325, 7.94, 25.608], [9.061, 0.291, 23.59], [0.323, 7.938, 25.604], [3.536, 9.516, 21.873], [0.323, 4.129, 24.078], [7.429, 9.694, 21.84], [1.243, 4.762, 15.69], [9.124, 4.269, 15.846], [5.576, 8.262, 23.792], [9.053, 2.119, 19.928], [2.072, 5.541, 23.598], [0.336, 6.937, 21.698], [0.4, 8.441, 20.222], [7.321, 2.687, 25.606], [7.323, 9.378, 24.073], [9.07, 3.016, 23.789], [9.049, 6.002, 21.506], [9.072, 8.262, 23.789], [0.322, 9.377, 24.074], [7.318, 0.245, 25.547], [0.298, 4.438, 21.976], [7.14, 8.509, 20.113], [0.347, 9.664, 21.914], [9.069, 1.541, 25.175], [5.571, 3.015, 23.792], [2.021, 0.605, 21.472], [5.574, 5.544, 23.599], [3.796, 1.612, 21.7], [5.774, 4.716, 19.845], [0.341, 3.265, 20.316], [3.934, 5.825, 14.52], [3.824, 0.242, 25.546], [2.075, 3.012, 23.786], [0.323, 2.685, 25.598], [9.098, 0.607, 21.448], [5.57, 0.292, 23.588], [3.824, 7.936, 25.603], [7.303, 4.448, 21.96], [2.073, 8.262, 23.789], [7.253, 6.987, 21.656], [5.575, 6.791, 25.186], [2.192, 9.916, 19.77], [3.679, 3.156, 20.212], [5.571, 1.538, 25.176], [8.982, 9.413, 16.751], [3.891, 4.4, 21.891], [0.315, 0.244, 25.546], [5.631, 0.72, 21.486], [9.051, 7.677, 20.096], [2.088, 5.858, 21.539], [7.645, 10.249, 19.132], [2.022, 4.556, 20.051], [7.392, 1.751, 21.774], [7.32, 5.495, 25.563], [9.072, 6.792, 25.185], [3.82, 2.684, 25.605], [3.823, 4.128, 24.08], [2.07, 0.289, 23.593], [2.197, 7.42, 20.176], [3.823, 5.494, 25.555], [3.876, 6.952, 21.77], [9.134, 4.389, 17.568], [4.936, 8.51, 15.308], [9.121, 0.462, 18.077], [2.428, 7.786, 16.062], [5.421, 7.314, 19.986], [5.34, 9.742, 20.174], [0.584, 0.553, 17.423], [3.921, 3.489, 18.252], [0.733, 8.406, 18.151], [10.018, 10.295, 19.696], [3.877, 8.386, 20.253], [0.289, 5.512, 14.529], [10.008, 6.888, 15.257], [1.99, 2.054, 19.977], [7.475, 3.756, 18.108], [7.27, 7.762, 18.067], [1.964, 9.754, 17.728], [6.907, 1.13, 15.919], [1.624, 6.166, 13.389], [4.019, 7.191, 15.811], [4.775, 6.305, 17.222], [3.757, 8.477, 18.49], [4.141, 1.267, 15.749], [0.282, 1.746, 21.779], [0.028, 3.495, 18.126], [5.704, 3.715, 16.012], [5.608, 2.193, 20.045], [8.442, 7.674, 16.765], [9.339, 6.184, 17.674], [5.59, 2.038, 15.327]]}, "structure_after_r2SCAN": {"cell_angstrom": [10.5, 10.5, 31.0], "elements": "O O Si O O O O Si O O O Si O O O Si O Si Si O O O O O O O Si O Si Si O O O Si O O Si O Si O Si O O O O Si O O Si O Si O O O O Si O O Si O O Si Si O O Si Si O Si Si O O O Hf O Hf O Hf Hf Hf Hf Hf O O O O O Hf O O O O O O O Hf O Hf O Hf O Hf O O Hf O Hf O Hf O O O Hf O O O O Hf O O O O O Hf O Hf Hf O O O Hf O Hf O O O O Hf O Hf O O O O Mo O Te O O O O O O O Mo Mo O O O O Te O O Mo O O O O O O O Mo O Mo", "tags": "011101100111100111110100110110010101000001100110000011000111101100001101111222121222221211121211222122211122121111222122121211211211111122222121111111111111111111111111111111", "positions_angstrom": [[8.967, 6.445, 8.435], [10.016, 10.257, 12.838], [2.242, 2.832, 11.879], [4.993, 6.795, 9.983], [9.405, 0.626, 8.321], [8.507, 6.291, 12.67], [9.3, 4.861, 10.594], [9.169, 3.607, 6.566], [5.308, 5.463, 5.607], [5.679, 2.46, 13.557], [7.796, 8.911, 12.782], [7.538, 7.462, 12.124], [3.666, 7.973, 11.996], [7.286, 8.563, 8.199], [1.901, 3.538, 7.848], [0.8, 0.316, 12.047], [8.431, 10.469, 10.717], [2.047, 4.367, 9.23], [9.663, 10.303, 9.669], [2.887, 9.495, 9.977], [4.008, 9.13, 7.688], [3.649, 4.68, 9.349], [6.119, 5.39, 8.04], [0.86, 5.498, 9.108], [4.696, 10.35, 11.659], [7.789, 1.134, 12.929], [3.455, 10.267, 8.683], [7.639, 3.75, 12.283], [3.34, 9.456, 11.534], [6.698, 5.622, 6.488], [3.082, 10.198, 5.526], [0.495, 0.269, 10.445], [2.336, 0.606, 7.859], [8.475, 10.308, 12.34], [7.866, 4.524, 6.141], [1.101, 1.842, 12.424], [9.377, 0.523, 6.694], [7.292, 7.122, 6.132], [1.704, 3.716, 6.245], [3.676, 7.601, 5.392], [1.979, 0.696, 6.265], [2.099, 9.946, 12.424], [6.033, 6.986, 12.409], [3.804, 6.419, 7.572], [4.608, 0.813, 9.206], [3.033, 5.249, 13.336], [6.161, 2.006, 11.016], [8.884, 2.026, 6.242], [8.414, 7.812, 9.109], [9.402, 3.874, 8.151], [4.685, 5.792, 8.763], [0.396, 0.261, 6.117], [1.64, 3.638, 10.613], [2.617, 3.702, 13.191], [2.661, 4.949, 5.682], [9.754, 5.168, 9.056], [0.123, 4.007, 5.884], [10.007, 4.349, 13.229], [6.849, 2.359, 12.447], [3.899, 5.484, 11.999], [7.747, 7.531, 10.531], [7.172, 8.71, 6.565], [8.866, 4.789, 12.149], [3.528, 2.086, 11.28], [8.358, 9.813, 6.196], [4.127, 9.036, 6.071], [3.829, 6.07, 5.989], [2.122, 2.226, 5.689], [4.685, 6.816, 11.568], [4.782, 1.222, 10.772], [5.762, 9.239, 5.899], [9.737, 8.734, 9.274], [9.057, 4.63, 20.208], [7.348, 3.235, 20.55], [7.449, 7.128, 15.674], [3.788, 9.357, 24.308], [0.286, 5.476, 25.788], [2.035, 1.521, 25.411], [5.426, 4.476, 18.007], [7.283, 4.113, 24.318], [5.564, 5.802, 21.744], [2.036, 6.773, 25.416], [9.026, 5.524, 23.836], [7.288, 7.921, 25.842], [9.024, 0.273, 23.825], [0.286, 7.919, 25.838], [3.416, 9.464, 22.085], [0.285, 4.11, 24.313], [7.435, 9.707, 22.006], [1.235, 4.587, 15.712], [9.139, 4.16, 16.018], [5.538, 8.243, 24.027], [9.013, 2.064, 20.151], [2.034, 5.522, 23.832], [0.273, 6.914, 21.956], [0.308, 8.397, 20.478], [7.283, 2.668, 25.84], [7.285, 9.359, 24.308], [9.032, 2.997, 24.024], [8.994, 5.959, 21.735], [9.035, 8.243, 24.024], [0.284, 9.358, 24.309], [7.28, 0.226, 25.782], [0.259, 4.416, 22.199], [7.102, 8.464, 20.32], [0.294, 9.659, 22.142], [9.031, 1.523, 25.41], [5.534, 2.997, 24.026], [1.988, 0.587, 21.699], [5.537, 5.525, 23.834], [3.778, 1.569, 21.918], [5.809, 4.705, 20.043], [0.311, 3.239, 20.527], [3.923, 5.674, 14.613], [3.787, 0.223, 25.781], [2.037, 2.994, 24.021], [0.286, 2.666, 25.833], [9.085, 0.615, 21.713], [5.533, 0.274, 23.822], [3.786, 7.918, 25.838], [7.278, 4.431, 22.187], [2.036, 8.244, 24.024], [7.203, 6.976, 21.925], [5.537, 6.772, 25.421], [1.974, 9.913, 19.977], [3.644, 3.128, 20.435], [5.533, 1.519, 25.411], [8.924, 9.314, 16.907], [3.869, 4.368, 22.113], [0.277, 0.226, 25.781], [5.635, 0.727, 21.727], [8.985, 7.562, 20.316], [2.031, 5.83, 21.776], [7.385, 10.09, 19.076], [1.982, 4.533, 20.284], [7.379, 1.766, 22.03], [7.282, 5.476, 25.798], [9.034, 6.774, 25.42], [3.782, 2.666, 25.84], [3.786, 4.11, 24.315], [2.033, 0.271, 23.828], [2.134, 7.413, 20.457], [3.785, 5.476, 25.79], [3.85, 6.91, 21.996], [9.147, 4.307, 17.735], [4.88, 8.377, 15.347], [8.929, 0.349, 18.251], [2.454, 7.605, 16.273], [5.398, 7.272, 20.208], [5.3, 9.684, 20.513], [0.425, 0.466, 17.739], [3.906, 3.496, 18.494], [0.65, 8.317, 18.393], [9.708, 10.155, 19.931], [3.846, 8.33, 20.531], [0.297, 5.417, 14.596], [10.033, 6.762, 15.378], [1.97, 2.026, 20.197], [7.481, 3.705, 18.292], [7.283, 7.619, 18.268], [1.821, 9.711, 17.991], [6.792, 0.986, 15.932], [1.63, 6.111, 13.467], [4.024, 7.042, 15.911], [4.848, 6.238, 17.338], [3.69, 8.483, 18.797], [4.05, 1.212, 15.716], [0.268, 1.742, 22.003], [0.027, 3.423, 18.335], [5.649, 3.578, 16.233], [5.601, 2.166, 20.269], [8.436, 7.558, 16.962], [9.392, 6.097, 17.84], [5.524, 1.98, 15.384]]}, "run_times": ["melt and quench of 2 cells with the learned potential PET-MAD, 64 runs (174 atoms): 2,649 to 7,517 s each on 4 vCPUs (AMD EPYC, Intel Xeon).", "r²SCAN relaxation, 128 runs (174 atoms): 119 to 996 s each on 16 vCPUs (AMD EPYC, Intel Xeon).", "HSE06 single point, 4 runs (174 atoms): 611 to 1,104 s each on 16 vCPUs (AMD EPYC, Intel Xeon)."]}